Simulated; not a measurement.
{"formula": "K2MnSnI6", "space_group": "R-3", "property": "relaxed structure and formation energy", "method": {"name": "r²SCAN+U+rVV10 (U = 1.7 eV on Mn)", "program": "our DFT code", "known_error": "On oxides and halides with a U in our tests, it missed measured formation enthalpies by 0.03 eV per atom and volumes by 2% on average. Its competing phases and elements may have used any of our builds. Put on one zero, their energies agreed within 0.13 meV per atom in nine of ten, but about one magnetic run in fifty ended in another state."}, "notes": ["A learned potential took the relaxation's first steps, and DFT finished it. No distortion of lower symmetry was looked for, except any that an order of spins or orbitals brings, so the crystal may be unstable against one.", "The values with spin–orbit coupling rest on a further run, with no atom moved and the spins started along c. All the others leave it out. In our tests on six compounds, our DFT code and VASP differed by 0.01 eV per atom on average in the coupling's effect on the formation energy.", "The hull is built from a list of measured and predicted phases of these elements, in the same method. Most of those were relaxed by a learned potential and then loosely by DFT, which in a few left the potential's cell as it was.", "The energies of the metals with a U, and of O₂, F₂ and Cl₂, each have a shift that is fitted to measured formation enthalpies.", "The formation energy is relative to bcc K, Mn's fitted energy, grey Sn and solid I₂.", "Our list of phases has no other structure of this formula, so none was compared.", "Its gap is called direct or indirect in the zone of the magnetic cell, which is twice as large as the crystal's primitive cell and folds its bands.", "In our tests on five chlorides and bromides, the gap in r²SCAN with a U was up to 1.5 eV too narrow.", "r²SCAN+U+rVV10 can choose the wrong magnetic order, or give one to a crystal that really has none."], "values": {"formation_energy_eV_per_atom": -1.044, "energy_above_hull_meV_per_atom": 48, "band_gap_eV": 2.23, "gap_is_direct": false, "least_direct_gap_eV": 2.27, "density_g_per_cm3": 4.17, "volume_Å3_per_atom": 40.32, "magnetic_order": "antiferromagnetic", "kind_of_order_is_decided_in_this_method": true, "net_moment_μB_per_formula_unit": 0.0, "formation_energy_with_spin_orbit_eV_per_atom": -1.027, "band_gap_with_spin_orbit_eV": 2.13, "dimensions_of_bonding": 3, "is_polar": false, "nearest_neighbours_Å": {"Mn–I": 2.91, "Sn–I": 3.15, "K–I": 3.46}, "neighbours": {"K": "6 I (3 at 3.46 and 3 at 3.68 Å)", "Mn": "6 I at 2.91 Å [MnI₆ octahedron]", "Sn": "6 I at 3.15 Å [SnI₆ octahedron, angles 87 to 93°]", "I": "1 Mn at 2.91 Å, 1 Sn at 3.15 Å and 2 K at 3.46 and 3.68 Å"}, "lowest_mixture_of_other_formulas": [{"formula": "KMnI3", "space_group": "Pnma", "share_of_atoms": 0.5, "formation_energy_eV_per_atom": -1.186, "structure_is_by_analogy": true}, {"formula": "KSnI3", "space_group": "Pnma", "share_of_atoms": 0.5, "formation_energy_eV_per_atom": -0.997, "structure_is_from": "the Materials Project"}], "energy_above_that_mixture_meV_per_atom": 48}, "structure": {"cell": {"a": 8.34, "c": 20.084}, "sites": [["K", "6c", 0, 0, 0.2196], ["Mn", "3a", 0, 0, 0], ["Sn", "3b", 0, 0, 0.5], ["I", "18f", 0.0167, 0.4155, 0.748]], "relaxed_in": "r²SCAN+U+rVV10 (U = 1.7 eV on Mn)", "before_relaxation": {"source": "a calculated one from the Alexandria database", "space_group": "R-3", "cell": {"a": 8.418, "c": 20.472}, "sites": [["K", "6c", 0, 0, 0.2191], ["Mn", "3a", 0, 0, 0], ["Sn", "3b", 0, 0, 0.5], ["I", "18f", 0.0194, 0.4216, 0.7474]]}}, "notes_on_the_results": {"notes": ["Through its 6 I, Mn shares corners with 6 Sn. Through its 6 I, Sn shares corners with 6 Mn. That count leaves out K.", "Occupations of the d shells' natural orbitals, out of 1 for each spin, with U = 1.7 eV on Mn: Mn, majority 1.00 × 3, 0.99 × 2 and minority 0.11 × 2, 0.02 × 3."]}, "run_times": {"relaxation_and_ground_state": ["The learned potential PET-OMat, first guess at the structure, which DFT may not use (10 atoms): 8 s on 4 vCPUs (AMD EPYC).", "Our DFT code, r²SCAN+U+rVV10 single point, 3 runs (10 atoms, spin-polarised): from 9 s (16 k-points, light settings) to 17 s (3×3×3 k-mesh) on 4 vCPUs (Intel Xeon), summing to 39 s.", "Our DFT code, r²SCAN+U+rVV10 single point, 3 runs (20 atoms, spin-polarised, light settings): from 4 s to 6 s (both of those: 16 k-points) on 16 vCPUs (AMD EPYC), summing to 15 s.", "Our DFT code, r²SCAN+U+rVV10 relaxation, 4 runs (spin-polarised): from 6 s (10 atoms, 3×3×3 k-mesh, 5 steps) to 25 s (20 atoms, 64 k-points, 2 steps) on 16 vCPUs, summing to 64 s.", "Our DFT code, r²SCAN+U+rVV10 relaxation (20 atoms, 60 k-points, spin-polarised, 2 steps): 4.7 min on 32 vCPUs (Intel Xeon).", "Our DFT code, r²SCAN+U+rVV10 single point (20 atoms, 60 k-points, spin-polarised): 2.3 min on 16 vCPUs (AMD EPYC).", "Our DFT code, r²SCAN+U+rVV10 single point with band energies, 3 runs (20 atoms, spin-polarised): from 24 s (12 k-points, bands at 10 k-points) to 2.8 min (64 k-points, bands at 95 k-points) on 16 vCPUs (Intel Xeon), summing to 5.1 min.", "Our DFT code, r²SCAN+U+rVV10+SOC single point with band energies (20 atoms, 12 k-points, bands at 10 k-points): 75 s on 16 vCPUs (Intel Xeon).", "Together these used 5.2 vCPU-hours."]}}